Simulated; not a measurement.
{"formula": "BaRh2Si9", "space_group": "C2/c", "property": "point defect", "of": {"defect": "As on Si's site", "site": ["Si", "4e", 0, 0.7504, 0.25]}, "method": {"name": "DD-RSH-CAM supercell at one k-point, with the atoms held where r²SCAN left them after a search in PBEsol, and corrected for its size", "program": "VASP 6.6.1, with our DFT code for the band gap and the permittivities, and pydefect 0.10.1 for the correction", "known_error": "Seventeen donors' levels were 0.19 eV from measured ones on average, but the six deeper than 0.1 eV were 0.4 off and the worst 1.7."}, "notes": ["Only the nearest neighbours are listed, so longer bonds may be left out.", "A shallow level's depth isn't the hybrid's own, since the model takes its mass and permittivity from the study in r²SCAN.", "The remaining notes are on the crystal's structure and ground state.", "In an intermetallic compound, boride, carbide or silicide of a transition metal, the gap in r²SCAN can be too wide as well as too narrow."], "caution": "Some of these results are doubtful; see the notes after them.", "structure": {"cell": {"a": 6.235, "b": 21.366, "c": 6.249, "beta": 90.36}, "sites": [["Ba", "4e", 0, 0.1869, 0.25], ["Rh", "4e", 0, 0.569, 0.25], ["Rh", "4e", 0, 0.9318, 0.25], ["Si", "4e", 0, 0.7504, 0.25], ["Si", "8f", 0.0006, 0.3402, 0.5248], ["Si", "8f", 0.1264, 0.0435, 0.1113], ["Si", "8f", 0.128, 0.4555, 0.3889], ["Si", "8f", 0.2267, 0.159, 0.7528]], "relaxed_in": "r²SCAN", "starting_structure": "a calculated one from the Materials Project"}, "values": {"host_band_gap_eV": 0.17, "stable_charges": [1, 0], "further_charges_may_be_stable": true, "transition_levels": [{"charges": "+1/0", "above_valence_band_eV": 0.17, "below_conduction_band_eV": 0.0, "kind": "shallow donor"}]}, "ground_state": {"method": "r²SCAN", "program": "our DFT code", "energy_above_hull_meV_per_atom": 11, "magnetic_order": "none"}, "notes_on_the_results": {"notes": ["Those differ slightly, which adds to the error of any difference between the runs, and can by itself fail a check.", "Charges from +1 to −1 were calculated, in a supercell of 96 atoms whose images lie 12.5 Å apart. There, at one mean-value k-point, away from Γ, VASP relaxed eleven defect structures with PBEsol, and then, with r²SCAN, the best at each charge that the defect held. A relaxation stops, often at its first step in the second functional, once it is predicted to gain under 4 meV more in the first or 8 meV in the second, and that gain is counted. One that runs out of steps may have up to 50 meV left. The size correction (after Kumagai and Oba) uses a static permittivity of 30 to 45 by axis, from our DFT code's perturbation theory with r²SCAN. That functional gives this crystal a direct gap of only 0.30 eV, so the permittivity is a rough one, from a coarse k-mesh that avoids the points of high symmetry. Of three sites it is on the one that is lowest at a charge of +1, by 0.53 and 0.62 eV in PBEsol. Its other charges were started only there, and on another site its levels may differ. Of the five sites that Si has, only three were calculated.", "VASP then ran DD-RSH-CAM on two of the defect's structures and on the perfect cell, with the atoms held. Those are the states that were stable in r²SCAN or might become so, and the hybrid hasn't tested any other charge. The valence-band top is the perfect cell's highest level, moved by r²SCAN's step from its k-point to the true top, and the gap of 0.2 eV is DD-RSH-CAM's by our DFT code. DD-RSH-CAM's share of exact exchange falls from 100% at short range to 4% at long range, which is the inverse of the crystal's electronic permittivity, and is half way between at 0.4 Å. Where a band edge is made of d levels whose shell isn't full, DD-RSH-CAM's gap can be far too wide: by 1 to 3 eV in the monoxides from MnO to NiO (Liu et al., 2020, J. Phys.: Condens. Matter 32, 015502). In our tests it is 0.7 eV too wide in TiO₂, whose shell is empty, and in LiCoO₂, whose cobalt has no moment, it is 6.5 eV where HSE06 gives 4.2.", "As the Fermi level rises through the gap, the defect's charge goes from +1 to 0. (+1/0) is shallow: no deeper state of its electron was found, and a hydrogen-like model with a calculated band mass of 0.64 free-electron masses binds it by under 0.01 eV. No negative state was found to be stable in the gap.", "Counting from the valence-band top, the study from r²SCAN's energies, in HSE06's gap of 0.3 eV, has (+1/0) shallow, under 0.01 eV from the conduction-band bottom by a hydrogen-like model.", "At a charge of +1, it has 4 Si at 2.50 Å, where Si had 4 Si at 2.39 Å.", "In DD-RSH-CAM some of the charge is in a band at a charge of 0, so that state is left out.", "This method can miss carriers that trap themselves on low-spin Co in its oxides, so it may miss one on Rh here, and a shallow level may in truth be deep. At a charge of −1 the extra electrons spread widely from each of the search's usual starting structures that settled in PBEsol, whose conduction band lies too low. So three distorted starting structures were relaxed again at a k-point where that band lies 0.21 eV higher. None gave a settled structure with those electrons localised in the gap. A DX centre isn't ruled out.", "These further numbers aren't settled. A state at a charge of 0 isn't counted, since some of the charge is in a band. If it is counted, then by DD-RSH-CAM's own states, at +1 and 0, (+1/0) lies 0.18 eV inside the conduction band. The energy of so spread an electron depends on the cell. At its one k-point, the perfect crystal's lowest empty level lies 0.32 eV above the conduction-band bottom, and the electron gains up to 0.06 eV by exchange with itself."]}, "run_times": {"this_property": ["Our DFT code, r²SCAN DFPT permittivity and Born charges with their ground state (24 atoms, 96 k-points, further k-points of its own for the field's response): 3.2 min on 16 vCPUs (AMD EPYC 9R45).", "Our DFT code, RPA@r²SCAN dielectric matrix at one q-point with its ground state (24 atoms, 3 k-points, 1,737 empty bands, 150 eV screening cutoff): 1.7 min on 16 vCPUs (Intel Xeon).", "Our DFT code, DD-RSH-CAM single point (24 atoms, 36 k-points): 2.1 min on 32 vCPUs (Intel Xeon).", "Our DFT code, DD-RSH-CAM's screened stand-in single point with band energies, 3 runs (24 atoms, 36 k-points): from 2.9 min (bands at 5 k-points) to 4.9 min (bands at 10 k-points) on 32 vCPUs (Intel Xeon), summing to 12 min.", "Our DFT code, r²SCAN single point (24 atoms, 24 k-points): 6 s on 4 vCPUs (AMD EPYC 9R45).", "Our DFT code, HSE06 single point with band energies, 3 runs (24 atoms, 36 k-points): from 2.4 min (bands at 5 k-points) to 3.9 min (bands at 10 k-points) on 32 vCPUs, summing to 8.8 min.", "Our DFT code, r²SCAN single point with band energies (24 atoms, 48 k-points, bands at 4 k-points): 24 s on 4 vCPUs (Intel Xeon Platinum 8375C).", "Our DFT code, r²SCAN DFPT permittivity and Born charges with their ground state (24 atoms, 36 k-points): 35 min on 4 vCPUs (Intel Xeon).", "Our DFT code, r²SCAN DFPT Γ-point phonons with their ground state (24 atoms, 36 k-points): 3.8 min on one H100 GPU.", "pydefect, finite-size charge corrections, 11 runs: 2 to 3 s each on 4 vCPUs, summing to 29 s.", "Its runs, timed or not, include those on the perfect crystal, and the semilocal search for the defect's structures."]}}